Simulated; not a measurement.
{"material": "LiIrAl2", "structure_type": "space group Fm-3m", "space_group": "Fm-3m (225)", "method": "Plane-wave PAW DFT, on a perfect, fully ordered crystal. r²SCAN, PBEsol and RPBE each relaxed it at 0 K within its space group, and searched its primitive cell for a lower electronic or magnetic state. Each keeps its own lattice. The main method is r²SCAN, whose lattice and moments any further method takes, with no such search. Spin–orbit coupling is left out unless it's named. Each film or square line is a flawless single crystal at 295 K, with the bulk's bands, and with walls that are assumed to scatter every electron diffusely. Grain boundaries, liners, surface states and confinement are left out, so the narrowest widths only show that model's limit. It's solved in the relaxation-time approximation, in which each state takes the transport time of the nearest patch of the Fermi surface in the bulk's full Boltzmann solution for scattering by phonons. A mean is over 192 evenly spread orientations, as for long grains in series.", "lab_check": "This model passed its lab check on elemental metals' films. With diffuse faces the main method differed from 16 measured rises in resistivity of thin single-crystal films, of 6 elemental metals and nearly all from one laboratory, by 39% on average (12 too low), where our limit for passing is 50%, and gave about half of the one magnet's. It differed from 12 less certain values by a factor of 1.5 on average. An earlier study of this model missed a stricter limit on more films. Lines are unchecked. No compound has a firm check.", "conventional_cell_by_method": {"r²SCAN": {"a_A": 6.0033}, "PBEsol": {"a_A": 5.993}, "RPBE": {"a_A": 6.0797}}, "primitive_cell_in_r²SCAN": {"vectors_A": [[0.0, 3.0016, 3.0016], [3.0016, 0.0, 3.0016], [3.0016, 3.0016, 0.0]], "fractional_sites": [["Li", 0.0, 0.0, 0.0], ["Ir", 0.5, 0.5, 0.5], ["Al", 0.25, 0.25, 0.25], ["Al", 0.75, 0.75, 0.75]]}, "largest_difference_from_a_fuller_solution_on_the_Cartesian_axes_at_5_to_20_nm_percent": {"r²SCAN": 0.2, "PBEsol": 0.3, "RPBE": 0.2, "r²SCAN with spin–orbit coupling": 0.3}, "widths_nm": [2, 3, 4, 5, 7, 10, 15, 20, 30, 50], "mean_resistivity_uohm_cm": {"r²SCAN": {"bulk": 9.72, "film": [28.6, 23.0, 20.0, 18.1, 15.8, 14.0, 12.6, 11.8, 11.1, 10.5], "line": [51.1, 37.6, 30.8, 26.6, 21.8, 18.1, 15.3, 13.8, 12.4, 11.3]}, "PBEsol": {"bulk": 9.44, "film": [28.1, 22.6, 19.6, 17.7, 15.5, 13.7, 12.2, 11.5, 10.8, 10.2], "line": [50.5, 37.1, 30.3, 26.2, 21.4, 17.8, 14.9, 13.5, 12.1, 11.0]}, "RPBE": {"bulk": 10.4, "film": [29.8, 24.0, 20.9, 18.9, 16.6, 14.7, 13.2, 12.5, 11.7, 11.2], "line": [52.7, 38.9, 31.9, 27.6, 22.7, 18.9, 16.0, 14.5, 13.1, 11.9]}, "r²SCAN with spin–orbit coupling": {"bulk": 11.1, "film": [31.2, 25.2, 21.9, 19.9, 17.5, 15.6, 14.1, 13.3, 12.5, 11.9], "line": [54.8, 40.6, 33.3, 28.9, 23.8, 19.9, 16.9, 15.4, 13.9, 12.7]}}, "least_and_most_of_the_orientations_tried_in_r²SCAN_uohm_cm": {"film": {"5 nm": [16.1, 19.4], "10 nm": [13.0, 14.7], "20 nm": [11.3, 12.2]}, "line": {"5 nm": [24.2, 29.3], "10 nm": [17.0, 19.5], "20 nm": [13.3, 14.5]}}, "by_top_face_in_r²SCAN_uohm_cm": {"(001), with the current along [110]": {"film": {"5 nm": 18.9, "10 nm": 14.6, "20 nm": 12.2}, "line": {"5 nm": 25.8, "10 nm": 17.8, "20 nm": 13.7}}, "(001), with the current at right angles to [110]": {"film": {"5 nm": 18.9, "10 nm": 14.6, "20 nm": 12.2}, "line": {"5 nm": 25.8, "10 nm": 17.8, "20 nm": 13.7}}, "(110), with the current along [1-10]": {"film": {"5 nm": 16.1, "10 nm": 13.0, "20 nm": 11.3}, "line": {"5 nm": 25.7, "10 nm": 17.8, "20 nm": 13.7}}, "(110), with the current at right angles to [1-10]": {"film": {"5 nm": 18.9, "10 nm": 14.5, "20 nm": 12.1}, "line": {"5 nm": 29.3, "10 nm": 19.5, "20 nm": 14.5}}, "(111), with the current along [10-1]": {"film": {"5 nm": 17.6, "10 nm": 13.7, "20 nm": 11.7}, "line": {"5 nm": 25.9, "10 nm": 17.9, "20 nm": 13.7}}, "(111), with the current at right angles to [10-1]": {"film": {"5 nm": 17.6, "10 nm": 13.7, "20 nm": 11.7}, "line": {"5 nm": 26.6, "10 nm": 18.0, "20 nm": 13.7}}}, "mean_resistivity_of_a_10_nm_line": {"range_across_methods_as_percent_of_their_mean": 12.0, "over_copper's_in_the_same_functional": {"r²SCAN": 2.23, "PBEsol": 2.22, "RPBE": 2.18, "r²SCAN with spin–orbit coupling": 2.46}}, "mean_resistivity_of_a_5_nm_line": {"range_across_methods_as_percent_of_their_mean": 10.0, "over_copper's_in_the_same_functional": {"r²SCAN": 1.83, "PBEsol": 1.82, "RPBE": 1.79, "r²SCAN with spin–orbit coupling": 1.99}}, "run_times": ["r²SCAN relaxation of the crystal, with a search for lower electronic states, in the DFT code (4 atoms): 36 s on 32 vCPUs (AMD EPYC 9755).", "PBEsol relaxation of the crystal, with a search for lower electronic states, in the DFT code (4 atoms): 29 s on 32 vCPUs (AMD EPYC).", "RPBE relaxation of the crystal, with a search for lower electronic states, in the DFT code (4 atoms): 17 s on 32 vCPUs (AMD EPYC).", "r²SCAN phonons and phonon-limited resistivity, in the DFT code (4 atoms): 40 s on one H100.", "PBEsol phonons and phonon-limited resistivity, in the DFT code (4 atoms): 276 s on 32 vCPUs (AMD EPYC 9755).", "RPBE phonons and phonon-limited resistivity, in the DFT code (4 atoms): 62 s on one H100.", "r²SCAN with spin–orbit coupling phonons and phonon-limited resistivity, in the DFT code (4 atoms): 92 s on one H100."]}